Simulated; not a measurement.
{"formula": "MgPd6In", "space_group": "P-6m2", "property": "electric field gradients and quadrupole couplings", "method": {"name": "r²SCAN", "program": "our DFT code", "known_error": "In our tests on 74 crystals, 83 quadrupole couplings of various elements lay typically 10% from the measured ones, and within 25% four times in five, though small ones can be far off."}, "notes": ["The gradients are for atoms at rest. Vzz is the tensor's principal value of largest size. A coupling is the size of eQVzz/h, for the isotope's tabulated quadrupole moment Q (Stone, IAEA, INDC(NDS)-0833, 2021). A site's number counts its element's sites in the structure's order.", "Spin–orbit coupling is left out, which can move the gradients at and beside In. In our tests it moved some heavy elements' by next to nothing, and Bi's in Bi₂Se₃ by over half."], "caution": "Some of these results are doubtful; see the notes after them.", "structure": {"cell": {"a": 5.646, "c": 4.539}, "sites": [["Mg", "1a", 0, 0, 0], ["Pd", "3j", 0.5013, 0.4987, 0], ["Pd", "3k", 0.8336, 0.1664, 0.5], ["In", "1d", "1/3", "2/3", 0.5]], "relaxed_in": "r²SCAN", "starting_structure": "a calculated one from the Alexandria database"}, "values": {"sites": {"Mg": {"Vzz_1e21_V_per_m2": -0.07, "asymmetry": 0.0, "isotope": "25Mg", "quadrupole_coupling_size_MHz": 0.36, "highest_NQR_line_MHz": 0.108}, "Pd1": {"Vzz_1e21_V_per_m2": -1.99, "asymmetry": 0.02, "isotope": "105Pd", "quadrupole_coupling_size_MHz": 31.7, "highest_NQR_line_MHz": 9.52}, "Pd2": {"Vzz_1e21_V_per_m2": -2.01, "asymmetry": 0.45, "isotope": "105Pd", "quadrupole_coupling_size_MHz": 32.0, "highest_NQR_line_MHz": 9.27}, "In": {"Vzz_1e21_V_per_m2": -0.01}}}, "ground_state": {"method": "r²SCAN", "program": "our DFT code", "energy_above_hull_meV_per_atom": 24, "magnetic_order": "none"}, "notes_on_the_results": {"notes": ["At In, a coarser mesh of k-points changes the gradient by 419%.", "By Löwdin's projections, In's p orbital along the axis of Vzz holds 0.71 electrons, and the two across it 0.73 each on average. These counts move charge from anions to cations, so they compare only between sites with like neighbours, and to about 0.03 electron. In our tests an imbalance of under 0.2 electron followed the gradient poorly.", "The gradient at Pd1 and Pd2 is what is left of large parts that cancel. In our repeats of gradients over 0.3 × 10²¹ V/m² that passed our other checks, our DFT code's and VASP's sizes differed by over a quarter at 3 of 36 sites of Pd and 12 of 55 of Pt.", "At Mg, Pd1 and Pd2, a coarser mesh of k-points may change the gradient by up to a quarter, or by 0.04 × 10²¹ V/m² where it is small.", "At In the asymmetry comes out as 0.00, with Vzz along c, and 115In's coupling and highest NQR line as 0.16 and 0.027 MHz. Only Vzz is given as a value, and it shows only that the gradient is near zero, since in a metal so small a one may be mostly the k-mesh's noise.", "The remaining notes are on the crystal's structure and ground state.", "Another structure of this formula, one from OQMD in space group I4mm, lies 17 meV per atom below the crystal."]}, "run_times": {"this_property": ["Our DFT code, r²SCAN single point with electric field gradients (8 atoms, 4,050 k-points): 19 s on 16 vCPUs (AMD EPYC).", "Our DFT code, r²SCAN single point with electric field gradients (8 atoms, 1,694 k-points): 34 s on 4 vCPUs (AMD EPYC).", "Our DFT code, r²SCAN single point (8 atoms, 891 k-points): 30 s on 4 vCPUs (AMD EPYC).", "Together these used 9.3 vCPU-minutes."]}}